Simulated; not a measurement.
{"formula": "V2NiPt3", "space_group": "Cmmm", "property": "Bader charges", "method": {"name": "r²SCAN, with Bader's analysis of the density", "program": "our DFT code", "known_error": "In our tests on over 100 crystals, our DFT code's and VASP's mean charges of an element differed by 0.01 e in the median, and by about 0.3 e at most, in perchlorates, where our DFT code's match a calculation with all the electrons."}, "notes": ["Sites are numbered by element in the order of the structure's list, and are given only where an element's atoms differ by 0.05 e or more.", "A Bader charge is not an oxidation state: in a salt it's usually smaller, and in an alloy it also counts how the atoms share the space.", "Our own script averages the atoms' charges, and gives any maximum of the density on a bond between two like atoms of a non-metal or metalloid to those atoms.", "Electrons between the atoms, as in an electride, count as an atom's unless the density has a maximum there.", "The values leave out spin–orbit coupling.", "The remaining notes are on the crystal's structure and ground state.", "r²SCAN can give a metal moments that are too large, or that the real one lacks, and can choose the wrong order.", "r²SCAN's large moments on V made several metals' volumes over 5% too large in our tests."], "values": {"mean_charges_e": {"V": 1.24, "Ni": 0.13, "Pt": -0.87}, "charges_of_unlike_sites_e": {"Pt1": -0.76, "Pt2": -0.92}, "mean_basin_volumes_Å3": {"V": 9.5, "Ni": 11.0, "Pt": 17.9}}, "structure": {"cell": {"a": 3.858, "b": 11.492, "c": 3.771}, "sites": [["V", "4i", 0, 0.333, 0], ["Ni", "2a", 0, 0, 0], ["Pt", "2c", 0.5, 0, 0.5], ["Pt", "4j", 0, 0.166, 0.5]], "relaxed_in": "r²SCAN", "starting_structure": "a calculated one from the Alexandria database"}, "ground_state": {"method": "r²SCAN", "program": "our DFT code", "energy_above_hull_meV_per_atom": 60, "magnetic_order": "antiferromagnetic"}, "run_times": {"this_property": ["Our DFT code, r²SCAN single point with Bader charges (12 atoms, 768 k-points, spin-polarised): 86 s on 16 vCPUs (AMD EPYC)."]}}